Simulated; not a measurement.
{"formula": "PbFe2(P2O7)2", "space_group": "P-1", "property": "relaxed structure and formation energy", "method": {"name": "r²SCAN+U (U = 2.5 eV on Fe)", "program": "our DFT code", "known_error": "On oxides and halides with a U in our tests, it missed measured formation enthalpies by 0.03 eV per atom and volumes by 1% on average. Its competing phases and elements may have used any of our builds. Put on one zero, their energies agreed within 0.13 meV per atom in nine of ten, but about one magnetic run in fifty ended in another state."}, "notes": ["A learned potential took the relaxation's first steps, and DFT finished it. No distortion of lower symmetry was looked for, except any that an order of spins or orbitals brings, so the crystal may be unstable against one.", "The values with spin–orbit coupling rest on a further run, with no atom moved and the spins started along c. All the others leave it out. In our tests on six compounds, our DFT code and VASP differed by 0.01 eV per atom on average in the coupling's effect on the formation energy.", "The hull is built from a list of measured and predicted phases of these elements, in the same method. Most of those were relaxed by a learned potential and then loosely by DFT, which in a few left the potential's cell as it was.", "The energies of the metals with a U, and of O₂, F₂ and Cl₂, each have a shift that is fitted to measured formation enthalpies.", "A label such as Fe1 counts that element's sites, in the structure's order.", "The formation energy is relative to fcc Pb, Fe's fitted energy, black P (measured enthalpies usually start from red P or else from white P, which lies higher) and O₂'s fitted energy.", "Our list of phases has no other structure of this formula, so none was compared.", "In our tests on oxides, the gap in r²SCAN with a U missed measured ones by 0.5 eV on average, and was about as often too wide as too narrow.", "r²SCAN+U can choose the wrong magnetic order, or give one to a crystal that really has none."], "values": {"formation_energy_eV_per_atom": -2.263, "energy_above_hull_meV_per_atom": 0, "band_gap_eV": 2.74, "gap_is_direct": false, "least_direct_gap_eV": 2.8, "density_g_per_cm3": 4.26, "volume_Å3_per_atom": 12.37, "magnetic_order": "ferrimagnetic", "kind_of_order_is_decided_in_this_method": true, "net_moment_μB_per_formula_unit": 0.0, "formation_energy_with_spin_orbit_eV_per_atom": -2.245, "band_gap_with_spin_orbit_eV": 2.72, "dimensions_of_bonding": 3, "is_polar": false, "nearest_neighbours_Å": {"P–O": 1.5, "Fe–O": 1.96, "Pb–O": 2.51}, "neighbours": {"Pb": "6 O (2 at 2.51, 2 at 2.61 and 2 at 2.77 Å) [2 more O at 3.21 Å]", "Fe1 and Fe2": "6 O at 1.96 to 2.10 Å [FeO₆ octahedron]", "P1 and P2": "4 O at 1.50 to 1.61 Å", "O1, O5 and O6": "1 P at 1.50 to 1.51 Å and 1 Fe at 1.96 to 1.97 Å (P–O–Fe 135 to 158°)", "O2, O3 and O7": "1 P at 1.53 to 1.55 Å, 1 Fe at 1.98 to 2.10 Å (P–O–Fe 124 to 130°) and 1 Pb at 2.51 to 2.77 Å", "O4": "2 P at 1.59 and 1.61 Å (133° apart)"}, "shortest_distances_of_other_pairs_Å": {"Pb–Fe": 3.69}, "lowest_mixture_of_other_formulas": [{"formula": "Pb3Fe2(PO4)4", "space_group": "P2_1/c", "share_of_atoms": 0.397, "formation_energy_eV_per_atom": -2.203, "structure_is_from": "the Materials Project"}, {"formula": "Fe4(P2O7)3", "space_group": "P2_1/c", "share_of_atoms": 0.328, "formation_energy_eV_per_atom": -2.243, "structure_is_from": "the Materials Project"}, {"formula": "FeP3O9", "space_group": "Cc", "share_of_atoms": 0.275, "formation_energy_eV_per_atom": -2.302, "structure_is_from": "the Materials Project"}], "energy_above_that_mixture_meV_per_atom": -20}, "measured": ["Measured at 298 K: a = 4.785 Å, b = 7.097 Å, c = 7.851 Å, α = 89.71°, β = 87.53° and γ = 73.54° (Boutfessi et al., Acta Crystallographica C, 1996; COD 2005097). The relaxed volume is 1.7% larger. In the measured cell, the relaxed fractional coordinates put every atom within 0.04 Å of its measured place.", "Measured: volume 12.16 Å³/atom (298 K, diffraction)."], "structure": {"cell": {"a": 4.819, "b": 7.146, "c": 7.888, "alpha": 89.71, "beta": 87.62, "gamma": 73.23}, "sites": [["Pb", "1a", 0, 0, 0], ["Fe", "1b", 0, 0, 0.5], ["Fe", "1e", 0.5, 0.5, 0], ["P", "2i", 0.0341, 0.3816, 0.2472], ["P", "2i", 0.3827, 0.2301, 0.7021], ["O", "2i", 0.0888, 0.198, 0.3501], ["O", "2i", 0.116, 0.6465, 0.9159], ["O", "2i", 0.1831, 0.0973, 0.7063], ["O", "2i", 0.191, 0.445, 0.6501], ["O", "2i", 0.3084, 0.4374, 0.2079], ["O", "2i", 0.3781, 0.8207, 0.4318], ["O", "2i", 0.4855, 0.2426, 0.8835]], "relaxed_in": "r²SCAN+U (U = 2.5 eV on Fe)", "before_relaxation": {"source": "a measured one from the Crystallography Open Database", "space_group": "P-1", "cell": {"a": 4.785, "b": 7.097, "c": 7.851, "alpha": 89.71, "beta": 87.53, "gamma": 73.54}, "sites": [["Pb", "1a", 0, 0, 0], ["Fe", "1b", 0, 0, 0.5], ["Fe", "1e", 0.5, 0.5, 0], ["P", "2i", 0.0332, 0.381, 0.2475], ["P", "2i", 0.3813, 0.2305, 0.7011], ["O", "2i", 0.0891, 0.1971, 0.3513], ["O", "2i", 0.1225, 0.6476, 0.915], ["O", "2i", 0.1839, 0.0979, 0.7045], ["O", "2i", 0.1875, 0.4453, 0.6499], ["O", "2i", 0.3062, 0.4372, 0.2062], ["O", "2i", 0.3731, 0.8198, 0.4312], ["O", "2i", 0.4818, 0.2427, 0.8839]]}}, "notes_on_the_results": {"notes": ["Through its 6 O, Pb shares edges with 2 Fe, and corners with 2 Fe and 6 P. Through its 6 O, Fe1 shares corners with 2 Pb and 6 P. Through its 6 O, Fe2 shares edges with 2 Pb, and corners with 6 P. Through its 4 O, P1 shares corners with 1 Pb, 3 Fe and 1 P (P–O–P 133°). Through its 4 O, P2 shares corners with 2 Pb, 3 Fe and 1 P (P–O–P 133°).", "Its opposed Fe moments are equal, as in an antiferromagnet, and it counts as ferrimagnetic only because no symmetry relates their sites.", "Occupations of the d shells' natural orbitals, out of 1 for each spin, with U = 2.5 eV on Fe: Fe1, majority 1.00, 0.99 × 4 and minority 0.22, 0.20, 0.10, 0.09, 0.08; Fe2, majority 1.00 × 2, 0.99 × 3 and minority 0.24, 0.21, 0.10, 0.09, 0.06.", "The band gap is indirect, from the zone-boundary point k = (0, 0.5, 0) to the zone-boundary point k = (0.5, 0, 0). Both edges of the gap belong to the spin of the positive moments. The least direct gap within one spin lies at the zone-boundary point k = (0, 0.5, 0). Here k is in the reciprocal axes of the conventional cell."]}, "run_times": {"relaxation_and_ground_state": ["The learned potential PET-OMat, first guess at the structure, which DFT may not use (21 atoms): 13 s on 4 vCPUs (AMD EPYC).", "Our DFT code, r²SCAN+U single point, 19 runs (spin-polarised): from 6 s (42 atoms, 18 k-points, light settings) to 46 s (42 atoms, 80 k-points) on 16 vCPUs (AMD EPYC), summing to 4.2 min.", "Our DFT code, r²SCAN+U single point, 3 runs (21 atoms, 24 k-points, light settings): from 12 s to 17 s (spin-polarised) on 4 vCPUs (AMD EPYC), summing to 45 s.", "Our DFT code, r²SCAN+U relaxation (21 atoms, 45 k-points, spin-polarised, 7 steps): 19 s on 16 vCPUs (AMD EPYC).", "Our DFT code, r²SCAN+U single point with band energies, 4 runs (21 atoms, spin-polarised): from 9 s (24 k-points, bands at 15 k-points) to 39 s (160 k-points, bands at 155 k-points) on 16 vCPUs (AMD EPYC), summing to 1.7 min.", "Our DFT code, r²SCAN+U+SOC single point with band energies (21 atoms, 24 k-points, bands at 15 k-points): 23 s on 16 vCPUs (AMD EPYC).", "Together these used 1.8 vCPU-hours."]}}